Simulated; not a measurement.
{"formula": "AlNpF6", "space_group": "Fm-3m", "property": "effective masses", "method": {"name": "r²SCAN without spin–orbit coupling or phonons, as the bare bands' conductivity masses, averaged over each edge's carriers at 300 K", "program": "The DFT code and BoltzTraP2 26.3.1"}, "notes": ["The distance to the next band is the least at one k-point, among the states within 0.1 eV of the edge.", "The masses are averaged over magnetic domains.", "A density-of-states mass is that of one band with both spins which would hold as many carriers.", "The moments are held in their order, which a real crystal may have lost at 300 K. Another order, even of nearly the same energy, can halve or double a heavy mass.", "Values are capped at 50 mₑ. A heavier mass is only rough, and the interpolation's noise can make it far too light.", "The calculated cell is nearly 2 copies of a smaller one. That folds the bands, so the next band can be the same one, brought from another wavevector.", "In reality an actinide's 5f bands are much changed by spin–orbit coupling and by correlation, which are left out, so the figures for any edge that is made of them are only a rough guide.", "The remaining notes are on the crystal's structure and ground state.", "A partly filled 5f shell has several states in r²SCAN, and a calculation can end in one that is up to 0.1 eV per atom above the lowest, with another gap and another ranking of the magnetic orders.", "The ground state's moments on neptunium are the spins alone, without the orbital moments that spin–orbit coupling brings. The real moments on neptunium, and their order, may be quite different, or they may vanish.", "r²SCAN puts the filled 5f levels of neptunium too high and the empty ones too low, so the real gap may be much wider than r²SCAN's, as it was by 1.5 to 2 eV in our tests of three dioxides.", "r²SCAN can choose the wrong magnetic order, or give one to a crystal that really has none."], "caution": "Some of these results are doubtful; see the notes after them.", "structure": {"cell": {"a": 8.245}, "sites": [["Al", "4a", 0, 0, 0], ["Np", "4b", 0.5, 0.5, 0.5], ["F", "24e", 0.2192, 0, 0]], "relaxed_in": "r²SCAN", "starting_structure": "a calculated one from the Alexandria database"}, "values": {"electron_mass_mₑ": "over 50", "electron_density_of_states_mass_mₑ": 18, "effective_density_of_conduction_states_at_300_K_per_cm3": 1.9e+21, "distance_to_the_next_conduction_band_of_its_spin_eV": 0.0, "distance_to_the_conduction_bottom_of_the_other_spin_eV": 0.71, "hole_mass_mₑ": "over 50", "hole_density_of_states_mass_mₑ": 22, "effective_density_of_valence_states_at_300_K_per_cm3": 2.7e+21, "distance_to_the_next_valence_band_of_its_spin_eV": 0.0, "distance_to_the_valence_top_of_the_other_spin_eV": "over 3"}, "ground_state": {"method": "r²SCAN", "program": "dft", "energy_above_hull_meV_per_atom": 113, "magnetic_order": "ferromagnetic", "kind_of_order_is_decided_in_this_method": false}, "notes_on_the_results": {"notes": ["Electrons: 82 mₑ in all directions. Their density-of-states mass, that of one band with both spins which would hold as many carriers as all their valleys do, is 18.2 mₑ. At the edge's own wavevector, the next band of its spin lies 0.01 eV higher. Among the states within 0.1 eV of the edge, that vertical distance falls to zero. The other spin's edge lies about 0.71 eV higher.", "Holes: 59 mₑ in all directions. Their density-of-states mass, that of one band with both spins which would hold as many carriers as all their valleys do, is 22.4 mₑ. At the edge's own wavevector, the next band of its spin lies 0.10 eV lower. Among the states within 0.1 eV of the edge, that vertical distance falls to zero. The other spin's edge lies about 5.21 eV lower.", "The gap of these bands, 1.80 eV, is well under HSE06's, 3.70, so their edges may be other states than the real ones, or have other shapes.", "A check of the slopes at some points suggests that the interpolation makes the holes about 10% too heavy.", "The remaining notes are on the crystal's structure and ground state.", "The magnetic order is undecided, since the lowest states are too close to rank with confidence.", "A distortion to a lower symmetry strains the crystal by up to 2.4% and shifts atoms by up to 0.03 Å, which is averaged out in the structure that is given."], "on_the_method": {"known_error": "We have no test on magnets or on bands as narrow as its electrons' and holes', whose masses depend strongly on the functional, and whose real carriers often hop as small polarons."}}, "run_times": {"this_property": ["r²SCAN single point with band energies, 7 runs (16 atoms, 196 k-points, spin-polarised): from 14 s (bands at 53 k-points) to 94 s (bands at 320 k-points) on 16 vCPUs, summing to 5.3 min.", "BoltzTraP2, band interpolation and Boltzmann transport (16 atoms, 14 bands, 53 irreducible k-points): 7 s on 4 vCPUs (AMD EPYC).", "Together these used 85 vCPU-minutes."]}}